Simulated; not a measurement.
{"film": "amorphous In–Ga–Zn oxide (In:Ga:Zn = 2:3:1)", "defect": "an oxygen vacancy", "method": "Plane-wave PAW DFT in VASP 6.6.1, with the potentials In_d, Ga_d_GW, Zn, O and H, at 450 eV, in a periodic amorphous cell of about 72 metal atoms, made self-consistent at the one k-point (¼, ¼, ¼). Each run begins with a rough one in PBEsol, which in a charged cell gives a BRMIX warning, as it starts from neutral atoms. Every run is a single point at a structure that r²SCAN relaxed in our DFT code, in a cell that a learned potential had quenched. A defect's structure is a minimum from a search about one site. It needn't be the lowest there, nor its charge the stable one. The cell has one defect for about 100 O, and a uniform background cancels any charge. Its O are matched to the perfect film's by the least movement, which also names any vacant site, and a distance from the defect is from the nearest of that site and its H. r²SCAN and LAK are meta-GGAs, and HSE06 is a screened hybrid. A quadrupole coupling, as NMR sees it, is C_Q = eQV_zz/h, where V_zz is the largest principal value in size of the electric field gradient at the nucleus, with the atoms at rest and no spin. η is that tensor's asymmetry, from 0 to 1, and near 1 the sign of C_Q means little. Q is 2.85783 for ²H, −25.58 for ¹⁷O, 772 for ¹¹⁵In, 107 for ⁷¹Ga and 122 for ⁶⁷Zn, in mb (Pyykkö, Mol. Phys. 116, 1328, 2018), the last good to 8%. The cores are frozen, so their polarisation is left out. The atoms described are any H, any hydroxyl's O, the nearest metal to any H on metal and, where electrons are trapped, the nearby metal or pair of metals whose spheres gain most s electrons in r²SCAN. Beside an H, those must also match the metals that hold the electrons in our DFT code. If that leaves no O or no metal, the most changed one is added, which is that within 4 Å whose 1s level the defect moves most, up or down. In, Ga and Zn count as bonded to O within 2.65, 2.35 and 2.5 Å, and to H within 2.45, 2.2 and 2.25, and H to O within 1.3.", "film's_making": "The film is modelled by 8 cubic, periodic and stoichiometric cells of 174 atoms, with no surface and no hydrogen of their own. A learned potential cooled each from a melt, at 10 K/ps from 1,900 to 700 K, at no pressure. r²SCAN relaxed the cells to zero pressure, though a cube keeps a shear stress of about 1 GPa, and aged them: it put a vacancy (neutral, and +2) or a proton at each O, or a hydride beside each metal atom, relaxed, undid that and relaxed again, and kept any form that was over 0.04 eV lower with no O–O or metal–metal bond. A wider search can still find lower ones. A sputtered or ALD film isn't made so, and its structure may differ.", "known_errors": "Against PySCF's r²SCAN with all electrons in 11 small molecules, the gradients at In, Ga and Zn were on average 10 to 12% too small with the usual potentials, and 2 to 4% with semicore ones, which free the next s and p shells. With either they were about 4% too small at O, and 3% too large at H. In four cells of amorphous InGaZnO₄, semicore potentials raised In's by 10%, Ga's by 9% and Zn's by 4%. No value here is corrected for that. In five defects' cells with the usual potentials, a cutoff of 600 eV or four k-points moved an element's in r²SCAN by under 1% on average. No larger cell was tried, and no second code has repeated a film.", "lab_check": "Against seven measured couplings of Zn, Ga and O in crystalline oxides and hydroxides, r²SCAN's median miss was 20%, which misses our bar of 15%, LAK's 20% and HSE06's 18%. r²SCAN's were 20 to 26% too small at three Ga, 43% at the one Zn, and up to 17% too large at three O. With semicore potentials, which we tried afterwards, its median miss was 18%. We found none at In or H, or in a film.", "series": "Quadrupole couplings: oxygen vacancies in amorphous In–Ga–Zn oxide (In:Ga:Zn = 2:3:1)", "cell": {"name": "cell 3, site 127, from a later search", "atoms_with_no_defect": "In24 Ga36 Zn12 O102", "side_Å": 12.95, "film's_density_g/cm³": 5.81}, "charge": "+2", "metals_about_the_vacant_site_in_the_perfect_film": "InGa2", "atoms_within_4_Å_of_the_defect_or_described_below,_by_their_numbers_in_this_cell,_xyz_in_Å": "the vacant site: 0.00 0.00 0.00; O 83: -1.75 0.87 0.66; O 143: 0.28 -1.74 -1.33; O 158: 1.06 1.91 -0.63; Ga 46: -0.81 2.11 -0.26; Ga 44: 1.40 -0.44 -1.90; In 12: -0.83 -2.42 0.33; O 92: 2.72 -0.25 -0.57; Zn 67: 2.21 -1.32 1.10; O 119: 0.69 -2.36 1.78; Ga 37: 2.66 1.44 0.41; O 126: 2.37 0.44 1.95; Ga 57: -1.87 0.58 2.49; O 171: 0.63 0.84 -3.00; O 135: -1.59 2.14 -1.89; O 150: -1.80 -1.30 2.39; O 172: -2.77 -1.92 -0.27; O 93: -0.36 1.50 3.08; In 7: -3.47 0.38 -0.47; O 85: -2.65 -0.21 -2.41; Ga 26: -1.28 0.62 -3.29; Ga 27: 1.39 0.84 3.42; Ga 50: 1.47 2.52 -2.45; O 128: -0.63 3.82 0.34", "about_this_form": ["The film doesn't go back once this defect is undone, so its changes include a lasting rearrangement."], "nuclei": [{"nucleus": "¹⁷O of atom 83", "is": "the most changed O within 4 Å", "neighbours_(and_how_many_O_each_metal_has)": "Ga at 1.81 Å (4 O), Ga at 1.86 Å (4 O), In at 2.12 Å (6 O)", "from_the_defect_Å": 2.06, "in_the_perfect_film": "Ga at 1.83 Å (4 O), Ga at 1.87 Å (5 O), In at 2.06 Å (6 O)", "moved_from_there_Å": 0.64, "in_the_perfect_film_in_r²SCAN": {"C_Q_MHz": 5.2, "η": 0.49}, "C_Q_MHz": {"r²SCAN": 5.0, "LAK": 4.61, "HSE06": 5.24}, "η": {"r²SCAN": 0.51, "LAK": 0.54, "HSE06": 0.5}}, {"nucleus": "⁷¹Ga of atom 46", "is": "the most changed metal within 4 Å", "neighbours": "O at 1.80, 1.81, 1.82 and 1.91 Å; nearest metal Ga at 2.81 Å", "from_the_defect_Å": 2.28, "in_the_perfect_film": "O at 1.85, 1.86, 1.87, 1.88 and 2.14 Å; nearest metal Ga at 2.94 Å", "moved_from_there_Å": 0.42, "in_the_perfect_film_in_r²SCAN": {"C_Q_MHz": -14.6, "η": 0.7}, "C_Q_MHz": {"r²SCAN": 18.5, "LAK": 18.5, "HSE06": 19.2}, "η": {"r²SCAN": 0.38, "LAK": 0.37, "HSE06": 0.38}}], "other_atoms_within_4_Å": {"columns": "the atom (and its neighbours), its distance from the defect in Å, C_Q in MHz in the perfect film in r²SCAN, the same here in r²SCAN, LAK and HSE06, and η here in r²SCAN", "rows": ["O 143 (In2Ga) 2.21 -2.14 4.52 4.24 4.73 0.77", "O 158 (Ga4) 2.27 2.67 3.91 3.79 3.96 0.56", "Ga 44 (4 O) 2.40 14.4 16.8 16.9 17.2 0.44", "In 12 (6 O) 2.58 -196 -287 -284 -304 0.73", "O 92 (InGa2Zn) 2.79 -2.13 -1.96 -1.88 -2.02 0.77", "Zn 67 (4 O) 2.79 21.8 17.7 18.0 18.0 0.66", "O 119 (In2Zn2) 3.04 -1.91 1.46 1.40 1.56 0.65", "Ga 37 (5 O) 3.05 -11.8 15.2 15.1 15.7 0.30", "O 126 (Ga2Zn) 3.10 -4.42 -4.11 -3.83 -4.31 0.99", "Ga 57 (4 O) 3.17 12.0 19.2 19.2 19.7 0.26", "O 171 (Ga3, was InGa3) 3.18 3.25 4.07 3.87 4.18 0.11", "O 135 (InGa2) 3.26 4.64 4.18 3.91 4.34 0.58", "O 150 (In2Ga2) 3.27 3.86 3.75 3.52 3.89 0.72", "O 172 (In3Ga) 3.38 2.53 2.63 2.50 2.73 0.55", "O 93 (InGa2) 3.44 5.72 5.65 5.30 5.86 0.60", "In 7 (6 O) 3.52 -208 141 139 145 0.73", "O 85 (In2Ga) 3.58 4.72 5.01 4.55 5.31 0.75", "Ga 26 (5 O) 3.59 19.7 -19.5 -19.7 -20.2 0.55", "Ga 27 (4 O) 3.78 19.0 18.1 18.1 18.8 0.91", "Ga 50 (5 O) 3.81 17.0 -9.2 -9.2 -9.6 0.45", "O 128 (InGa2) 3.89 4.78 4.53 4.21 4.76 0.13"]}, "run_times": ["r²SCAN ground state, with core levels and field gradients, in VASP, 2 runs (173 to 174 atoms): 784 to 834 s each on 16 vCPUs (AMD EPYC).", "LAK ground state, with core levels and field gradients, in VASP (173 atoms): 1,304 s on 16 vCPUs (AMD EPYC).", "HSE06 ground state, with core levels and field gradients, in VASP (173 atoms): 2,917 s on 16 vCPUs (AMD EPYC)."]}